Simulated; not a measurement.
{"formula": "ScHCl", "space_group": "R-3m", "property": "one free layer's structure and bands, and the energy to peel it off the crystal", "method": {"name": "r²SCAN+rVV10", "program": "dft", "known_error": "In our tests its exfoliation energies lay within the wide scatter of measurements for three crystals and 35% under the one measurement for a fourth, and of gapless layers only graphene has been compared, whose work function it put 0.3 eV too low."}, "notes": ["The layer's values leave out spin–orbit coupling.", "The shortest contact between the crystal's layers is Cl–Cl.", "The layer was relaxed with about 14 Å of vacuum between its images, keeping its symmetry, and wasn't tested for distortions or unstable vibrations. Its cell is converged to about 0.3% by its stress, with any steps made between relaxations in fixed cells.", "The space group and the ground state are the bulk crystal's, as are the sizes of the errors in the later notes, though their warnings about the method hold for the layer too."], "caution": "Some of these results are doubtful; see the notes after them.", "values": {"exfoliation_energy_meV_per_Å2": 15.3, "exfoliation_energy_meV_per_atom": 27, "layer_band_gap_eV": 0.0, "layer_states_at_fermi_level_per_eV_per_atom": 0.19, "layer_band_overlap_eV": 0.36, "layer_work_function_eV": 3.75, "layer_magnetic_order": "none", "layer_thickness_between_outermost_nuclei_Å": 5.73, "layer_strain_when_freed_percent": 0.0, "layer_spacing_in_the_crystal_Å": 8.78, "shortest_contact_between_layers_Å": 3.65}, "structure": {"free_layer": {"layer_group_in_its_standard_setting": "p-3m1", "cell": {"a": 3.474, "b": 3.474, "gamma": 120.0}, "columns": ["element", "x", "y", "height_Å"], "atoms": [["Sc", 0.6667, 0.3333, -1.253], ["Sc", 0.3333, 0.6667, 1.253], ["H", 0.3333, 0.6667, -0.746], ["H", 0.6667, 0.3333, 0.746], ["Cl", 0.0, 0.0, -2.867], ["Cl", 0.0, 0.0, 2.867]], "relaxed_in": "r²SCAN+rVV10"}, "bulk_crystal": {"cell": {"a": 3.474, "c": 26.338}, "sites": [["Sc", "6c", 0, 0, 0.119], ["H", "6c", 0, 0, 0.195], ["Cl", "6c", 0, 0, 0.3912]], "relaxed_in": "r²SCAN+rVV10", "starting_structure": "a calculated one from the Materials Project"}}, "ground_state": {"method": "r²SCAN+rVV10", "program": "dft", "energy_above_hull_meV_per_atom": 0, "magnetic_order": "none"}, "notes_on_the_results": {"notes": ["The layer's bands overlap only slightly, and the method makes gaps too narrow, so the real layer may have one."]}, "run_times": {"this_property": ["r²SCAN+rVV10 single point, 4 runs (6 atoms, 2,048 k-points): 7 to 15 s each on 16 vCPUs (AMD EPYC), summing to 43 s.", "r²SCAN+rVV10 single point, 4 runs (6 atoms, 256 k-points, cell with vacuum): from 9 s to 14 s (spin-polarised) on 4 vCPUs (AMD EPYC), summing to 46 s.", "r²SCAN+rVV10 relaxation in a fixed cell, 2 runs (6 atoms): 7 s (256 k-points, cell with vacuum, 3 steps) and 9 s (2,048 k-points, 4 steps) on 16 vCPUs (AMD EPYC).", "r²SCAN+rVV10 single point with band energies, 2 runs (6 atoms, 256 k-points, cell with vacuum): 9 s (bands at 168 k-points) and 10 s (bands at 437 k-points) on 16 vCPUs (AMD EPYC).", "r²SCAN+rVV10 single point with band energies (6 atoms, 256 k-points, bands at 29 k-points, cell with vacuum): 13 s on 4 vCPUs (AMD EPYC).", "Together these used 25 vCPU-minutes."]}}